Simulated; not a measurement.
{"formula": "Ca6Au5Sb", "space_group": "Immm", "property": "optical response and colour of a metal", "method": {"name": "r²SCAN", "program": "dft", "known_error": "In our tests on 21 metals, its reflectance near 633 nm missed the measured one by 4 percentage points in the median, but by 19 to 28 in copper, TiN and AuAl₂, and in an earlier test by 38 in VN."}, "notes": ["The spectrum is that of independent particles, without local fields or spin–orbit coupling. The free electrons' damping isn't calculated, but taken as 0.1 eV. The transitions between bands are smeared by 0.1 eV, and their lifetimes, which would smooth peaks and dips, are left out.", "A reflectance is a flat surface's at normal incidence, and the colour is that of its mirror reflection in daylight. They and ε are means over polarisations. The film is free-standing and has that mean ε, and the sunlight is AM1.5G. The sphere is far smaller than the wavelength, and a value for a range is a mean over photon energy. The dip is the lowest clear local minimum from 390 to 750 nm, and its place is only rough.", "r²SCAN puts the filled d bands of Au too high, so any transitions from them begin too low, in a true metal by some tenths of an eV.", "The lowest plasmon is taken as the first energy at which ε₁ rises through zero with an ε₂ under 2, or under 5 if that zero is sharp. The strongest peak of energy loss can lie far higher. Over 8 eV ε₁ often grazes zero, so the plasmon can be many eV wide, and another zero could have counted. Its energy hasn't been tested against measurement."], "values": {"unscreened_plasma_energy_of_free_electrons_eV": 3.98, "least_unscreened_plasma_energy_over_polarisations_eV": 3.24, "polarisation_of_plasmon_and_onset": "along b", "lowest_plasmon_eV": 10.61, "interband_onset_eV": null, "reflectance_percent": {"450 nm": 41, "550 nm": 58, "633 nm": 55, "650 nm": 55}, "permittivity_at_633_nm": {"ε1": -4.6, "ε2": 13}, "dip_in_reflectance": {"wavelength_nm": 440, "reflectance_percent": 40}, "interband_ε2": {"0.5 eV": 56, "0.75 eV": 30, "1 eV": 23, "1.25 eV": 18, "1.5 eV": 17, "2 eV": 13, "3 eV": 7.6, "5 eV": 5.1}, "plasmonic_quality_−ε1/ε2_at_633_nm": 0.37, "colour_CIELAB": {"L*": 80, "a*": -4, "b*": 14, "C*": 14}, "sunlight_absorbed_by_an_opaque_piece_percent": 40, "daylight_through_a_10_nm_film_percent": 40, "width_of_hyperbolic_range_eV": 0.0, "absorption_of_a_small_sphere_in_water_um2_per_um3": {"400 to 700 nm": 30, "700 to 1350 nm": 7.4}, "mean_interband_ε2_from_800_to_2500_nm": 26}, "structure": {"cell": {"a": 5.106, "b": 7.378, "c": 15.549}, "sites": [["Ca", "4g", 0, 0.243, 0], ["Ca", "8l", 0, 0.2526, 0.3312], ["Au", "2b", 0, 0.5, 0.5], ["Au", "4i", 0, 0, 0.1648], ["Au", "4j", 0.5, 0, 0.327], ["Sb", "2c", 0.5, 0.5, 0]], "relaxed_in": "r²SCAN", "starting_structure": "a calculated one from the Alexandria database"}, "ground_state": {"method": "r²SCAN", "program": "dft", "energy_above_hull_meV_per_atom": 53, "magnetic_order": "none"}, "notes_on_the_results": {"notes": ["The free electrons' plasma energy is 3.98 eV (4.1 along a, 4.5 along b and 3.2 along c). The plasmon is given for light polarised along b, where the crystal conducts best. That polarisation's ε₁ first rises through zero at 3.89 eV, but with an ε₂ of 4.5 that is too damped to count as a plasmon. With such a loss a zero counts only if its width is under a fifth of its energy, and this one's width is 2.36 eV. The lowest zero that is sharp, or has little loss, is the plasmon at 10.61 eV.", "Up to 8 eV, the mean ε₂ of the transitions between bands has a local peak of 4.7 at 7.2 eV. For light polarised along b, the ε₂ of the transitions between bands is already over 1 at 0.3 eV, the lowest energy that is looked at, so no onset is given. A clear window, in which it stays under 1 just above the plasmon, is looked for only where the plasmon lies under 5 eV.", "At 633 nm, depending on the polarisation, it reflects 58% along a, 56% along b and 51% along c, a contrast of 7 points.", "The absorption of a small sphere of it in water has no strong, clear peak between 0.5 and 5 eV, but rises to 71 μm² per μm³ by 5 eV. The sphere's plasmon needs ε₁ near −3.5 and a small ε₂.", "From 5.40 eV to 6.01 eV, ε₁ is negative for one polarisation and positive for another, and that is the widest of several such stretches. But to count as hyperbolic it has to be larger in size than ε₂ in both, and no such range is 0.05 eV wide. Within that stretch it comes nearest at 5.64 eV, where ε is −0.16 + 3.7i along a, 0.77 + 3.7i along b and −0.52 + 4.0i along c."]}, "run_times": {"this_property": ["r²SCAN single point with independent-particle optics (12 atoms, 192 k-points, 96-point k-mesh for the optics, 199 bands, k·p interpolation between the k-points): 2.9 min on 4 vCPUs (AMD EPYC)."]}}